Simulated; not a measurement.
{"formula": "Sn2Se3S", "space_group": "P-1", "property": "relaxed structure and formation energy", "method": {"name": "r²SCAN+rVV10", "program": "dft", "known_error": "On layered crystals in our tests, it missed measured formation enthalpies by 0.08 eV per atom and volumes by 1.9% on average. Its competing phases and elements may have used one too. Put on one zero, their energies agreed within 0.13 meV per atom in nine of ten, but about one magnetic run in fifty ended in another state."}, "notes": ["A learned potential took the relaxation's first steps, and DFT finished it. No distortion of lower symmetry was looked for, except any that an order of spins or orbitals brings, so the crystal may be unstable against one.", "The values with spin–orbit coupling rest on a further run, with no atom moved. All the others leave it out.", "The hull is built from a list of measured and predicted phases of these elements, in the same method. Most of those were relaxed by a learned potential and then loosely by DFT, which in a few left the potential's cell as it was.", "A label such as Sn1 counts that element's sites, in the structure's order.", "The formation energy is relative to grey Sn, trigonal Se and orthorhombic S₈.", "Our list of phases has no other structure of this formula, so none was compared."], "caution": "Some of these results are doubtful; see the notes after them.", "structure": {"cell": {"a": 6.661, "b": 7.566, "c": 7.566, "alpha": 60.01, "beta": 73.25, "gamma": 89.72}, "sites": [["Sn", "2i", 0.0006, 0.0001, 0.2527], ["Sn", "2i", 0.001, 0.502, 0.7486], ["Se", "2i", 0.251, 0.8739, 0.9988], ["Se", "2i", 0.2525, 0.3744, 0.4983], ["Se", "2i", 0.2526, 0.3753, 0.9988], ["S", "2i", 0.2273, 0.8705, 0.5073]], "relaxed_in": "r²SCAN+rVV10", "before_relaxation": {"source": "a calculated one from the Open Quantum Materials Database", "space_group": "P-1", "cell": {"a": 7.18, "b": 7.646, "c": 7.648, "alpha": 60.1, "beta": 71.85, "gamma": 87.5}, "sites": [["Sn", "2i", 0.0002, 0.0002, 0.2529], ["Sn", "2i", 0.0014, 0.502, 0.7484], ["Se", "2i", 0.2368, 0.8654, 0.9975], ["Se", "2i", 0.2388, 0.3667, 0.4957], ["Se", "2i", 0.2388, 0.3673, 0.997], ["S", "2i", 0.2131, 0.8628, 0.506]]}}, "values": {"formation_energy_eV_per_atom": -0.453, "energy_above_hull_meV_per_atom": 10, "cohesive_energy_eV_per_atom": 3.47, "band_gap_eV": 0.71, "gap_is_direct": false, "least_direct_gap_eV": 0.8, "density_g_per_cm3": 5.39, "volume_Å3_per_atom": 25.98, "magnetic_order": "none", "formation_energy_with_spin_orbit_eV_per_atom": -0.448, "band_gap_with_spin_orbit_eV": 0.66, "least_direct_gap_with_spin_orbit_eV": 0.74, "dimensions_of_bonding": 2, "is_polar": false, "nearest_neighbours_Å": {"Sn–S": 2.59, "Sn–Se": 2.7}, "neighbours": {"Sn1": "2 S at 2.59 Å and 4 Se (2 at 2.70 and 2 at 2.71 Å) [SnS₂Se₄ octahedron]", "Sn2": "1 S at 2.60 Å and 5 Se (4 at 2.70 and 1 at 2.71 Å) [SnSSe₅ octahedron]", "Se1": "3 Sn at 2.71 Å", "Se2": "3 Sn at 2.70 Å", "Se3": "3 Sn at 2.70 Å", "S": "3 Sn (2 at 2.59 and 1 at 2.60 Å)"}, "shortest_distances_of_other_pairs_Å": {"Sn–Sn": 3.74}, "lowest_mixture_of_other_formulas": [{"formula": "SnSe2", "space_group": "P-3m1", "share_of_atoms": 0.75, "formation_energy_eV_per_atom": -0.443, "structure_is_from": "the Materials Project"}, {"formula": "SnS2", "space_group": "P-3m1", "share_of_atoms": 0.25, "formation_energy_eV_per_atom": -0.521, "structure_is_from": "the Materials Project"}], "energy_above_that_mixture_meV_per_atom": 10}, "notes_on_the_results": {"notes": ["Through its 4 Se and 2 S, Sn1 shares edges with 6 Sn. Through its 5 Se and 1 S, Sn2 shares edges with 6 Sn.", "The strongest bonds, judged by their lengths, form layers, and the shortest contact between those is Se–Se at 3.79 Å.", "No moments survive from a start with parallel spins.", "The band gap is indirect, from a point near k = (0.13, −0.29, 0.38) to the zone-boundary point k = (0.5, 0, 0). The least direct gap lies at the zone-boundary point k = (0.5, 0, 0). Here k is in the reciprocal axes of the conventional cell.", "At its size, the gap in r²SCAN+rVV10 is typically 20 to 40% too narrow, by our tests, and can be under half the real one."]}, "run_times": {"relaxation_and_ground_state": ["The learned potential PET-MAD, first guess at the structure, which DFT may not use (12 atoms): 9 s on 4 vCPUs (AMD EPYC).", "r²SCAN+rVV10 single point (12 atoms, 36 k-points, spin-polarised): 8 s on 16 vCPUs (AMD EPYC).", "r²SCAN+rVV10 single point (12 atoms, 48 k-points): 16 s on 4 vCPUs (AMD EPYC).", "r²SCAN+rVV10 relaxation, 2 runs (12 atoms): 15 s (144 k-points, 2 steps) and 21 s (64 k-points, 7 steps) on 16 vCPUs (AMD EPYC).", "r²SCAN+rVV10 single point with band energies, 2 runs (12 atoms, 64 k-points): 13 s (bands at 67 k-points) and 20 s (bands at 246 k-points) on 16 vCPUs (AMD EPYC).", "r²SCAN+rVV10+SOC single point with band energies (12 atoms, 48 k-points, bands at 14 k-points): 25 s on 16 vCPUs (AMD EPYC).", "Together these used 29 vCPU-minutes."]}}